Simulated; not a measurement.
{"formula": "Ba2PdAu3Zn4", "space_group": "P-4m2", "property": "plasma frequency and Fermi velocity", "method": {"name": "r²SCAN", "program": "The DFT code and BoltzTraP2 26.3.1", "known_error": "In our tests on 28 metals, its plasma frequencies missed the measured ones by 13% in the median and were mostly too high, most of all in the magnets Fe and FeSn, at 1.7 and 2.6 times the measured."}, "notes": ["BoltzTraP2 interpolated the bands from 600 irreducible k-points. The sums over the Fermi surface are at 300 K, without spin–orbit coupling. The plasma frequency is Drude's, unscreened. All electrons are taken to have one mean free path λ, which isn't calculated. Correlations that make electrons heavier are left out."], "values": {"plasma_frequency_eV": 4.39, "rms_fermi_velocity_1e5_m_per_s": 5.92, "resistivity_times_mean_free_path_1e-16_ohm_m2": 16.3, "lowest_plasma_frequency_eV": 3.28, "highest_plasma_frequency_eV": 4.85, "resistivity_times_mean_free_path_along_best_axis_1e-16_ohm_m2": 13.5, "resistivity_times_mean_free_path_along_worst_axis_1e-16_ohm_m2": 27.8}, "structure": {"cell": {"a": 4.662, "c": 10.222}, "sites": [["Ba", "2g", 0, 0.5, 0.2436], ["Pd", "1a", 0, 0, 0], ["Au", "1b", 0.5, 0.5, 0], ["Au", "2g", 0, 0.5, 0.6237], ["Zn", "1c", 0.5, 0.5, 0.5], ["Zn", "1d", 0, 0, 0.5], ["Zn", "2g", 0, 0.5, 0.8849]], "relaxed_in": "r²SCAN", "starting_structure": "a calculated one from the Alexandria database"}, "ground_state": {"method": "r²SCAN", "program": "dft", "energy_above_hull_meV_per_atom": 33, "magnetic_order": "none"}, "notes_on_the_results": {"notes": ["The plasma frequency is 4.85 eV in the ab plane and 3.28 along c, with a root mean square of 4.39. On their own k-mesh, these sums have 0.47 states per eV and atom at the Fermi level.", "The resistivity times λ is 13.5 × 10⁻¹⁶ Ω m² in the ab plane and 27.8 along c, with a harmonic mean of 16.3."]}, "run_times": {"this_property": ["r²SCAN single point with band energies (10 atoms, 196 k-points, bands at 42 k-points): 24 s on 4 vCPUs (AMD EPYC).", "r²SCAN single point with band energies, 6 runs (10 atoms, 196 k-points): from 14 s (bands at 105 k-points) to 37 s (bands at 320 k-points) on 16 vCPUs (AMD EPYC), summing to 2.8 min.", "BoltzTraP2, band interpolation and Boltzmann transport, 4 runs (10 atoms, 8 bands): from 4 s (42 irreducible k-points) to 7 s (600 irreducible k-points) on 4 vCPUs (AMD EPYC), summing to 22 s.", "Together these used 48 vCPU-minutes."]}}